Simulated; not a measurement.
{"formula": "Na2Ni2B12O21", "space_group": "C2/c", "property": "altermagnetism and spin splitting", "method": {"name": "r²SCAN+U (U = 2.4 eV on Ni)", "program": "dft", "known_error": "Its classing of a given order agreed with a second analysis for all 137 antiferromagnets in our tests, so it is as sure as the calculated order and structure."}, "notes": ["These values belong to the calculated collinear order, which may well not be the real one, and another order would have others.", "The remaining notes are on the crystal's structure and ground state.", "In our tests on oxides of divalent Mn or Ni, the gap in r²SCAN with a U was mostly too narrow, by up to 1.8 eV.", "r²SCAN+U can choose the wrong magnetic order, or give one to a crystal that really has none."], "values": {"is_altermagnet": false, "largest_spin_moment_within_a_sphere_μB": 1.71, "best_other_order_less_best_altermagnet_meV_per_magnetic_atom": -1.7}, "structure": {"cell": {"a": 22.803, "b": 4.487, "c": 17.073, "beta": 123.91}, "sites": [["Na", "8f", 0.141, 0.049, 0.4906], ["Ni", "8f", 0.0475, 0.0061, 0.1057], ["B", "8f", 0.0142, 0.4576, 0.8273], ["B", "8f", 0.0552, 0.4907, 0.9927], ["B", "8f", 0.0879, 0.1495, 0.7981], ["B", "8f", 0.1652, 0.2466, 0.2944], ["B", "8f", 0.1604, 0.4717, 0.1557], ["B", "8f", 0.2461, 0.3707, 0.8184], ["O", "4e", 0, 0.3645, 0.25], ["O", "8f", 0.0266, 0.3609, 0.4069], ["O", "8f", 0.0387, 0.2072, 0.9959], ["O", "8f", 0.0485, 0.2377, 0.7054], ["O", "8f", 0.0771, 0.2673, 0.8622], ["O", "8f", 0.1034, 0.3569, 0.5753], ["O", "8f", 0.1323, 0.2672, 0.1985], ["O", "8f", 0.1435, 0.05, 0.3344], ["O", "8f", 0.1938, 0.2834, 0.1202], ["O", "8f", 0.2079, 0.3159, 0.7246], ["O", "8f", 0.2217, 0.4259, 0.3558]], "relaxed_in": "r²SCAN+U (U = 2.4 eV on Ni)", "starting_structure": "a measured one from the Crystallography Open Database"}, "ground_state": {"method": "r²SCAN+U", "program": "dft", "energy_above_hull_meV_per_atom": 0, "magnetic_order": "antiferromagnetic"}, "notes_on_the_results": {"notes": ["In the calculated order, spins are opposed in all of the Ni–Ni pairs at 3.00 Å. The real crystal's pattern can be another.", "It isn't an altermagnet, since an inversion takes one spin's atoms to the other's, which makes the two spins' bands the same at every k-point. Of the orders that were searched, the best altermagnet lies 1.7 meV per Ni higher. That compares the best order of each sort on the structure and k-points of the search's rougher runs, and so leaves out what each gains by relaxing."]}}